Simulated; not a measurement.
{"property": "capture of carriers at a defect's level", "host": "α-Al₂O₃", "formula": "Al2O3", "space_group": "R-3c", "defect": "Y on a site of Al next to Zn on a site of Al", "symbol": "Y_Al–Zn_Al", "level": "(0/-1)", "method": "Every value is calculated by DFT, and not measured, in our plane-wave PAW DFT code. Each is under its method's name: the screened hybrid HSE06; DD-r²SCAN, which is r²SCAN with a share of 1/ε∞ = 0.322 of unscreened exact exchange; the middle-range hybrid HISS; or plain r²SCAN, whose gap is too narrow. The cell has 190 sites, on r²SCAN's lattice, with one mean-value k-point and smooth cutoffs centred on 510 eV (HSE06 and HISS) and 540 eV (DD-r²SCAN and r²SCAN). Each charge's start came from a search of many sites, shapes and spins in r²SCAN and HSE06, on an earlier build. HSE06 relaxed those starts. To find two states that a downhill path joins, one charge's structure is then given the other charge and relaxed. Each method relaxed both states at those spins, and followed each along the line through the minima, with closed shells kept unpolarised. Lower electronic states were searched for at both minima's structures, and not at the other points. The points take a looser SCF tolerance than the default, which moved a test's energy by under 0.2 meV. Where the carrier leaves its orbital on the defect, the difference of the two curves is extended as a straight line. Levels have Kumagai and Oba's correction (Phys. Rev. B 89, 195205), and count from that method's own band edges. The ions beyond the cell are added, as a second vibration that a point charge displaces, to the relaxation energies, Huang–Rhys factors, light, barriers and cross-sections. Cross-sections follow Alkauskas, Yan and Van de Walle (Phys. Rev. B 90, 075202), on each method's anharmonic curves. All take HSE06's electron–phonon coupling with the bands within 26 meV of the edge, uncorrected for the cell's charge, and a point charge's Sommerfeld factor at HSE06's harmonic mean mass. That analysis is by our own code. There is no spin–orbit coupling, dispersion term, vibrational entropy or narrowing of the gap by vibrations.", "lab_check": {"result": "This kind missed most of the marks that were set before it was compared with measurements. Only its levels passed. The figures are HSE06's, mostly for Si, Ge and GaN, and no gate oxide or silicon nitride was checked.", "levels": "Passed in HSE06 and DD-r²SCAN, and missed in the other two. 55 of 57 were found, and missed by 0.13 eV on average (10% of the gap), and by up to 0.67. DD-r²SCAN's missed by 0.13, HISS's by 0.18 and r²SCAN's by 0.28. Differences within a host missed by 0.14 eV, which is 90% of their mean size, though those over 0.2 eV had the right sign in 93% of pairs. The only three in oxides (Ga₂O₃ and ZnO) were all about 0.4 eV too shallow (34 to 71% of their depth). HSE06's gaps of GaN and AlN are 8% too narrow, and the other hybrids' 5 to 16% too wide. Oxides' gaps may be further off.", "relaxation_energies": "Missed. 20 were too large by 0.17 eV on average (53% of the measured mean), as an offset and not a factor, and the other hybrids' were larger still. In GaN about 0.07 eV of that comes from how the measured ones are defined. Changes within a host were good to 28%, and those over 0.1 eV had the right sign in 96% of pairs. Ten phonon energies were 37% too low, largely as they leave out the ions beyond the cell.", "light": "Missed. All 16 energies were too low, by 0.45 eV on average (17%; DD-r²SCAN's missed by 12% and HISS's by 11%) and by up to 1.3 in ZnO, though changes over 0.2 eV within a host all had the right sign. Ten widths in GaN were within 11% on average, but their order was unreliable.", "cross_sections": "Missed badly. 30 of 44 got a value. The 16 that release under three times their relaxation energy were off by a median factor of 10, and by up to 10⁵. The other 14 were off by a median factor of about 6,000, and by up to 10¹⁰ or more, nearly all too low, as were all 7 at attractive centres.", "barriers": "Missed. The cross-sections' own had a value for only 11, which missed by 0.02 eV on average, or as much as their size. Of the 16 classical barriers on the curves, 8 were under 0.1 eV, and the rest were 0.12 to 2.3 eV. So a high barrier or a small cross-section here doesn't show that the real capture is slow."}, "known_error": "A random sample, of 69 levels of 25 defects, was repeated in HSE06 in a cell about twice as large, at one k-point. In gaps over 2 eV the levels moved by 0.3% of the gap on average, the relaxation energies by 1.5% of their mean and the barriers by 5% of theirs. In narrower gaps those were 1.3%, 7% and 27%, the last mostly in a few cases. Cross-sections typically moved under twofold, but at worst by over 10⁵ (in Ge). By the later, fuller set of those repeats, about one in nine distances between the minima, and one in seven Huang–Rhys factors, moved by 10% or more. Searching 26 crossings in all coordinates changed their barriers by about 20% of their mean, and lowered 5 by over 0.1 eV. In a small cell, VASP's HSE06 repeated 172 sums of the two relaxation energies to 0.3% of their mean in the wider gaps, and to 0.5% in the narrower. In one more it ended in another electronic state, and was 55% higher. A barrier that rests on an extended curve is rough. Searching 61 defects again, with three times the random moves, found a lower state at 7 of their 183 stable charges (4%).", "definitions": "Q is the mass-weighted distance along the straight line from the higher charge's minimum (x = 0) to the lower's (x = 1). A charge's relaxation energy is its energy at the other's structure above its own minimum. Its phonon energy is from the cell's curvature along Q about that minimum, and its Huang–Rhys factor counts the phonons in its relaxation. A barrier on the curves is the least classical energy at which the two states meet, with the carrier at its band's edge. Tunnelling or a crossing off the line can make a real activation energy far lower, and a repulsive centre's field adds to it. Marcus's is (released − λ)²/4λ, for the mean relaxation energy λ, where the two are within twofold. A capture is inverted if it releases more than the final charge's relaxation energy. Light's energies are vertical ones, between the level and that band's edge. They're given where they lie in the gap and both charges keep the carrier on the defect, and don't show that it glows. A width is at half height, for a Gaussian. It takes one vibration along the line for all those in the cell, and so is narrower than they would give wherever soft and stiff ones both take part. A cross-section is for direct capture by many phonons alone, into one final structure, and is the coefficient over √(3kT/m), with the density-of-states mass. It leaves out capture through excited or hydrogen-like states, other vibrations, Auger capture and light, so a real one can be far larger. The carrier is taken to be in its band, though many oxides trap holes by themselves. A host's atom between the sites, with an empty site beside it, has sometimes just swung aside by about 1 Å, with its bonds whole. A small v is a vacancy.", "notes_with_values_in_HSE06_unless_they_name_another_method": ["Some of these results are doubtful; see the notes after them."], "band_gap_eV": {"HSE06": 8.11, "DD-r²SCAN": 10.15, "HISS": 9.45, "r²SCAN": 7.15}, "level_above_valence_band_eV": {"HSE06": 1.13, "DD-r²SCAN": 2.12, "HISS": 1.59, "r²SCAN": 0.74}, "distance_between_the_minima_u½Å": {"HSE06": 1.68, "DD-r²SCAN": 1.9, "HISS": 1.87, "r²SCAN": 1.24}, "longest_move_of_an_atom_Å": {"HSE06": 0.19, "DD-r²SCAN": 0.18, "HISS": 0.18, "r²SCAN": 0.1}, "part_of_each_relaxation_energy_from_ions_beyond_the_cell_eV": 0.39, "states": [{"charge": 0, "net_spin_μB": 1, "structure_in_HSE06": "One Zn lies on a 6-fold site of Al, with 5 O at 1.90 to 2.22 Å. One Y lies on a 6-fold site of Al, with 6 O at 2.07 to 2.33 Å. Those two atoms are 2.86 Å apart.", "relaxation_energy_eV": {"HSE06": 0.9, "DD-r²SCAN": 1.32, "HISS": 1.27, "r²SCAN": 0.66}, "phonon_energy_meV": {"HSE06": 48, "DD-r²SCAN": 51, "HISS": 52, "r²SCAN": 41}, "Huang_Rhys_factor": {"HSE06": 14.0, "DD-r²SCAN": 22.0, "HISS": 21.0, "r²SCAN": 10.0}}, {"charge": -1, "net_spin_μB": 0, "structure_in_HSE06": "One Zn lies on a 6-fold site of Al, with 6 O at 1.91 to 2.24 Å. One Y lies on a 6-fold site of Al, with 6 O at 2.03 to 2.32 Å. Those two atoms are 2.88 Å apart.", "relaxation_energy_eV": {"HSE06": 1.48, "DD-r²SCAN": 1.71, "HISS": 1.7, "r²SCAN": 0.78}, "phonon_energy_meV": {"HSE06": 57, "DD-r²SCAN": 56, "HISS": 57, "r²SCAN": 46}, "Huang_Rhys_factor": {"HSE06": 23.0, "DD-r²SCAN": 27.0, "HISS": 27.0, "r²SCAN": 12.0}}], "electron_capture": {"reaction": "Y_Al–Zn_Al(0) + e⁻ → Y_Al–Zn_Al(-1)", "centre": "neutral", "energy_released_eV": {"HSE06": 6.98, "DD-r²SCAN": 8.03, "HISS": 7.85, "r²SCAN": 6.41}, "barrier_on_the_curves_eV": {"HSE06": "over 2.5", "DD-r²SCAN": "over 2.5", "HISS": "over 2.5", "r²SCAN": "over 2.5"}, "Marcus's_barrier_eV": {"HSE06": "over 2.5", "DD-r²SCAN": "over 2.5", "HISS": "over 2.5", "r²SCAN": "over 2.5"}, "emitted_light_eV": {"HSE06": 5.5, "DD-r²SCAN": 6.32, "HISS": 6.15, "r²SCAN": 5.63}, "its_width_at_0_K_eV": {"HSE06": 0.8, "DD-r²SCAN": 0.81, "HISS": 0.81, "r²SCAN": 0.59}, "absorbed_light_that_frees_the_carrier_eV": {"HSE06": 7.88, "DD-r²SCAN": 9.35, "HISS": 9.12, "r²SCAN": 7.07}, "doubts_on_the_cross_section": "In HSE06 the capture releases over three times its relaxation energy, where one vibration gives far too little, and other routes usually take over.", "direct_multiphonon_cross_section_at_300_K_cm²": {"HSE06": "under 1e-24", "DD-r²SCAN": "under 1e-24", "HISS": "under 1e-24", "r²SCAN": "under 1e-24"}, "in_HSE06": {"coupling_eV_per_u½Å": 0.044, "coupling_taken_at": "Y_Al–Zn_Al(-1)", "Sommerfeld_factor_at_300_K": 1.0}}, "hole_capture": {"reaction": "Y_Al–Zn_Al(-1) + h⁺ → Y_Al–Zn_Al(0)", "centre": "attractive", "energy_released_eV": {"HSE06": 1.13, "DD-r²SCAN": 2.12, "HISS": 1.59, "r²SCAN": 0.74}, "barrier_rests_on_an_extended_curve_in": "HSE06, DD-r²SCAN and r²SCAN", "barrier_on_the_curves_eV": {"HSE06": 0.03, "DD-r²SCAN": "0.1 to 0.3, by where the extension begins", "HISS": 0.05, "r²SCAN": 0.0}, "Marcus's_barrier_eV": {"HSE06": 0.0, "DD-r²SCAN": 0.06, "HISS": 0.0, "r²SCAN": 0.0}, "emitted_light_eV": {"HSE06": 0.23, "DD-r²SCAN": 0.8, "HISS": 0.32, "r²SCAN": 0.08}, "absorbed_light_that_frees_the_carrier_eV": {"HSE06": 2.61, "DD-r²SCAN": 3.83, "HISS": 3.29, "r²SCAN": 1.52}, "doubts_on_the_cross_section": "A value over 2.0e-14 cm² passes what s-wave scattering allows at 300 K, so it only shows that the capture is very fast.", "direct_multiphonon_cross_section_at_300_K_cm²": {"HSE06": 7.9e-14, "HISS": 6.1e-14, "r²SCAN": 7e-14}, "its_range_among_the_hybrids_in_decades": 0.1, "in_HSE06": {"coupling_eV_per_u½Å": 0.03, "coupling_taken_at": "Y_Al–Zn_Al(0)", "Sommerfeld_factor_at_300_K": 15.0, "coefficient_at_300_K_cm³_per_s": 6.3e-07, "cross_section_cm²": {"150 K": 1.5e-13, "450 K": 5.4e-14}, "its_activation_energy_near_300_K_eV": -0.02}}, "agreement_between_methods": {"the_level_lies": {"in the gap's lower half": "HSE06, DD-r²SCAN, HISS and r²SCAN"}, "the_lower_barrier_on_the_curves_is": {"the hole's": "HSE06, HISS and r²SCAN"}, "the_electron's_capture_is": {"inverted": "HSE06, DD-r²SCAN, HISS and r²SCAN"}, "the_hole's_capture_is": {"inverted": "HSE06, DD-r²SCAN, HISS and r²SCAN"}, "range_of_λ_among_the_hybrids_as_percent_of_its_mean": 23}, "atoms_in_HSE06": {"orbital_that_takes_the_carrier": "By Löwdin's projections at x = 0.5 and one k-point, which can make like atoms differ, it has 50% on O10 (mostly p), 14% on O12 (mostly p) and 7% on O4 (mostly p), and 4% on the half of the atoms that is furthest from the defect.", "bonds_and_near_distances_that_change_most_Å_from_0_to_-1": ["O10–O12 2.38 → 2.64", "O10–Zn1 2.482 → 2.236", "O11–Al1 1.924 → 2.036", "O10–Al2 2.030 → 1.920", "Al1–O10 1.922 → 1.823", "O12–Al4 2.036 → 1.947", "Al3–O13 1.860 → 1.941"], "columns": "atom | place at x = 0, in Å from the defect's middle | move to x = 1, in Å | moments at x = 0 and 1, in μB | Bader charges likewise", "nearest_atoms": ["Zn1 | -1.16 -0.66 -0.51 | -0.03 -0.03 0.05 | 0.03 0.00 | 1.36 1.37", "Y1 | 1.16 0.66 0.51 | -0.01 0.02 -0.02 | 0.00 0.00 | 2.21 2.21", "O1 | -2.96 -0.56 -1.10 | -0.02 0.03 -0.03 | 0.01 0.00 | -1.62 -1.64", "O2 | -0.21 0.82 -1.23 | -0.01 -0.02 -0.01 | 0.01 0.00 | -1.56 -1.58", "O3 | -0.37 -2.31 -1.12 | 0.01 0.01 -0.01 | 0.01 0.00 | -1.63 -1.64", "O4 | 0.11 -0.99 1.17 | 0.08 0.02 0.02 | 0.04 0.00 | -1.56 -1.59", "O5 | 0.34 2.47 1.11 | 0.00 0.01 0.00 | 0.00 0.00 | -1.65 -1.66", "O6 | 3.15 0.60 1.11 | -0.01 -0.01 0.01 | 0.00 0.00 | -1.66 -1.66", "O7 | -1.91 0.60 1.16 | 0.01 0.05 -0.02 | 0.01 0.00 | -1.66 -1.68", "O8 | 2.02 -0.59 -1.16 | 0.01 0.00 -0.01 | 0.00 0.00 | -1.67 -1.68", "O9 | 1.98 2.07 -1.15 | 0.00 0.01 -0.01 | 0.00 0.00 | -1.68 -1.68", "O10 | -1.99 -2.16 1.29 | 0.00 0.14 -0.14 | 0.62 0.00 | -1.15 -1.68", "Al1 | -1.12 -3.48 0.19 | -0.04 0.10 0.06 | 0.01 0.00 | 2.59 2.59", "Al2 | -1.19 -0.69 2.43 | -0.01 -0.05 -0.09 | 0.01 0.00 | 2.59 2.59", "Al3 | -3.69 -2.04 1.96 | 0.11 -0.01 -0.03 | 0.01 0.00 | 2.58 2.58", "O11 | -0.42 -4.74 -1.09 | -0.01 0.01 0.00 | 0.00 0.00 | -1.72 -1.72", "O12 | -2.80 -3.29 3.21 | -0.04 -0.02 0.07 | 0.18 0.00 | -1.58 -1.73", "O13 | -5.03 -2.02 3.26 | 0.01 -0.01 -0.01 | 0.00 0.00 | -1.73 -1.73", "Al4 | -3.54 -2.00 4.60 | 0.00 -0.03 -0.03 | 0.00 0.00 | 2.59 2.59"]}, "curves_in_HSE06": {"columns": "x | Q in u½Å | the cell's energy in eV above its own minimum, of Y_Al–Zn_Al(0) | of Y_Al–Zn_Al(-1). Brackets mark a point that the curve leaves out, as one charge's electrons are changing their state there or before it, and a dash one that wasn't obtained.", "points": ["-1.66 | -2.80 | 2.614 | 7.804", "-1.24 | -2.09 | 1.411 | 5.496", "-0.84 | -1.41 | 0.615 | 3.667", "-0.45 | -0.75 | 0.167 | 2.272", "0.00 | 0.00 | 0.000 | 1.088", "0.25 | 0.42 | 0.045 | 0.614", "0.50 | 0.84 | 0.166 | 0.274", "0.75 | 1.26 | 0.328 | 0.069", "1.00 | 1.68 | 0.503 | 0.000", "1.36 | 2.28 | (0.791) | 0.143", "1.73 | 2.91 | – | 0.605", "2.11 | 3.54 | – | 1.410", "2.49 | 4.18 | – | 2.615"]}, "host_crystal": {"primitive_cell_Å": ["-4.7596 0.0000 0.0000", "2.3798 -4.1219 0.0000", "-2.3798 1.3740 4.3321"], "supercell_matrix": [[-2, -3, -1], [0, 2, -1], [3, 0, -1]], "nearest_image_Å": 12.7, "means_over_directions_in_r²SCAN": {"optical_permittivity": 3.1, "static_permittivity": 10.1, "mean_longitudinal_optical_phonon_meV": 108}, "masses_of_one_band_and_valley_in_HSE06": {"electron": {"density_of_states": 0.38, "harmonic_mean": 0.38}, "hole": {"density_of_states": 2.1, "harmonic_mean": 0.9}}}, "notes_on_the_results": {"notes_with_values_in_HSE06_unless_they_name_another_method": ["This Y_Al–Zn_Al(0) lies 0.13 eV above the lowest that was found at that charge, and so is metastable. The level between the two charges' lowest states is at 1.26 eV from the valence band's edge.", "In DD-r²SCAN the range of the hole's barrier includes an extension from a point at which two orbitals seem to mix, which tends to be too high.", "In DD-r²SCAN the carrier changes its orbital on the defect between the minima. The curves keep to one orbital, so barriers beyond that change are less sure.", "In HISS the carrier moves to other atoms on the way to the valence band, and the curves follow it. Its first orbital might give a lower barrier."]}, "run_times": ["HSE06 relaxation and search for lower electronic states in our DFT code, 4 runs (190 atoms): 18 to 33 s each on one H100.", "HSE06 in our DFT code: both charges' relaxations, the points of both curves, and the searches for lower electronic states (190 atoms): 152 s on one H100.", "HSE06 relaxation of the perfect supercell, and band edges in the primitive cell, in our DFT code (190 atoms): 22 s on one H200.", "HSE06 electron–phonon couplings with the band edges in our DFT code (190 atoms): 112 s on one H100.", "DD-r²SCAN in our DFT code: both charges' relaxations, the points of both curves, and the searches for lower electronic states (190 atoms): 202 s on one H100.", "DD-r²SCAN relaxation of the perfect supercell, and band edges in the primitive cell, in our DFT code (190 atoms): 14 s on one H200.", "HISS in our DFT code: both charges' relaxations, the points of both curves, and the searches for lower electronic states (190 atoms): 266 s on one H100.", "HISS relaxation of the perfect supercell, and band edges in the primitive cell, in our DFT code (190 atoms): 28 s on one H200.", "r²SCAN in our DFT code: both charges' relaxations, the points of both curves, and the searches for lower electronic states (190 atoms): 749 s on 32 vCPUs (AMD EPYC 9755).", "r²SCAN relaxation of the perfect supercell, and band edges in the primitive cell, in our DFT code (190 atoms): 12 s on 32 vCPUs (AMD EPYC)."]}